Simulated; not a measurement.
{"formula": "Ti3Ni5P4", "space_group": "Pm", "property": "electric field gradients and quadrupole couplings", "method": {"name": "r²SCAN", "program": "our DFT code", "known_error": "In our tests on 74 crystals, 83 quadrupole couplings of various elements lay typically 10% from the measured ones, and within 25% four times in five, though small ones can be far off."}, "notes": ["The gradients are for atoms at rest. Vzz is the tensor's principal value of largest size. A coupling is the size of eQVzz/h, for the isotope's tabulated quadrupole moment Q (Stone, IAEA, INDC(NDS)-0833, 2021). A site's number counts its element's sites in the structure's order."], "caution": "Some of these results are doubtful; see the notes after them.", "values": {"sites": {"Ti1": {"Vzz_1e21_V_per_m2": -1.6, "asymmetry": 0.44, "Vzz_axis": "at 19° to its shortest bond (to P)", "isotope": "49Ti", "quadrupole_coupling_size_MHz": 9.55, "highest_NQR_line_MHz": 2.01}, "Ti2": {"Vzz_1e21_V_per_m2": -0.99, "asymmetry": 0.77, "Vzz_axis": "towards a neighbouring Ni", "isotope": "49Ti", "quadrupole_coupling_size_MHz": 5.9, "highest_NQR_line_MHz": 1.18}, "Ti3": {"Vzz_1e21_V_per_m2": 2.64, "asymmetry": 0.92, "Vzz_axis": "at 49° to its shortest bond (to P)", "isotope": "49Ti", "quadrupole_coupling_size_MHz": 15.7, "highest_NQR_line_MHz": 3.06}, "Ni1": {"Vzz_1e21_V_per_m2": -1.35, "asymmetry": 0.56, "isotope": "61Ni", "quadrupole_coupling_size_MHz": 5.29, "highest_NQR_line_MHz": 2.78}, "Ni2": {"Vzz_1e21_V_per_m2": -1.87, "asymmetry": 0.09, "isotope": "61Ni", "quadrupole_coupling_size_MHz": 7.33, "highest_NQR_line_MHz": 3.67}, "Ni3": {"Vzz_1e21_V_per_m2": -2.66, "asymmetry": 0.71, "isotope": "61Ni", "quadrupole_coupling_size_MHz": 10.4, "highest_NQR_line_MHz": 5.63}, "Ni4": {"Vzz_1e21_V_per_m2": -1.67, "asymmetry": 0.89, "isotope": "61Ni", "quadrupole_coupling_size_MHz": 6.54, "highest_NQR_line_MHz": 3.68}, "Ni5": {"Vzz_1e21_V_per_m2": 1.84, "asymmetry": 0.58, "isotope": "61Ni", "quadrupole_coupling_size_MHz": 7.19, "highest_NQR_line_MHz": 3.79}, "P1": {"Vzz_1e21_V_per_m2": -1.08, "asymmetry": 0.91}, "P2": {"Vzz_1e21_V_per_m2": -4.77, "asymmetry": 0.56}, "P3": {"Vzz_1e21_V_per_m2": 3.38, "asymmetry": 0.48}, "P4": {"Vzz_1e21_V_per_m2": 2.18, "asymmetry": 0.12}}}, "structure": {"cell": {"a": 5.93, "b": 3.555, "c": 6.832, "beta": 90.46}, "sites": [["Ti", "1a", 0, 0, 0], ["Ti", "1a", 0.4967, 0, 0.8492], ["Ti", "1b", 0.5506, 0.5, 0.4936], ["Ni", "1a", 0.3872, 0, 0.2373], ["Ni", "1a", 0.8833, 0, 0.6057], ["Ni", "1b", 0.0561, 0.5, 0.3321], ["Ni", "1b", 0.1683, 0.5, 0.7309], ["Ni", "1b", 0.6703, 0.5, 0.1151], ["P", "1a", 0.2544, 0, 0.5429], ["P", "1a", 0.7742, 0, 0.2959], ["P", "1b", 0.2888, 0.5, 0.0545], ["P", "1b", 0.7911, 0.5, 0.801]], "relaxed_in": "r²SCAN", "starting_structure": "a guess, made by putting other elements into another crystal's structure, and relaxing or resizing it with learned potentials"}, "ground_state": {"method": "r²SCAN", "program": "our DFT code", "energy_above_hull_meV_per_atom": 9, "magnetic_order": "none"}, "notes_on_the_results": {"notes": ["The gradient at Ni1, Ni2, Ni3, Ni4 and Ni5 is less sure than the known error says. In our repeats of gradients over 0.3 × 10²¹ V/m² that passed our other checks, our DFT code's and VASP's sizes differed by over a quarter at 17 of 48 sites of Ni and 12 of 44 of Ir, against 4% of all others.", "At Ni1, Ni2, Ni3, Ni4, Ni5, P1, P2, P3 and P4, a coarser mesh of k-points may change the gradient by up to a quarter, or by 0.04 × 10²¹ V/m² where it is small.", "Where the asymmetry is near 1, Vzz's sign and axis say little."]}, "run_times": {"this_property": ["Our DFT code, r²SCAN single point with electric field gradients, 2 runs (12 atoms): 22 s (600 k-points) and 88 s (1,274 k-points) on 16 vCPUs (AMD EPYC)."]}}